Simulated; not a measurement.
{"formula": "C48H20Cl4", "space_group": "P-1", "property": "band gap", "method": {"name": "HSE06, without phonons or spin–orbit coupling, but for the values that name the coupling", "program": "dft", "known_error": ""}, "notes": ["Coordinates of k are in the reciprocal axes of the conventional cell."], "structure": {"cell": {"a": 3.943, "b": 13.982, "c": 14.722, "alpha": 66.17, "beta": 85.83, "gamma": 83.95}, "sites": [["C", "2i", -0.0071, 0.2708, 0.2991], ["C", "2i", 0.0219, 0.9161, 0.5967], ["C", "2i", 0.0272, 0.7073, 0.6142], ["C", "2i", 0.0324, 0.9642, 0.7664], ["C", "2i", 0.0485, 0.8341, 0.6914], ["C", "2i", 0.0358, 0.9773, 0.4127], ["C", "2i", 0.0544, 0.8934, 0.5096], ["C", "2i", 0.0596, 0.3917, 0.3764], ["C", "2i", 0.0772, 0.9555, 0.3272], ["C", "2i", 0.1061, 0.8592, 0.7744], ["C", "2i", 0.1007, 0.9865, 0.8485], ["C", "2i", 0.1031, 0.7889, 0.5192], ["C", "2i", 0.0862, 0.3504, 0.2076], ["C", "2i", 0.1541, 0.4679, 0.2869], ["C", "2i", 0.1607, 0.4464, 0.2022], ["C", "2i", 0.2258, 0.8529, 0.3383], ["C", "2i", 0.2396, 0.9109, 0.9335], ["C", "2i", 0.2321, 0.7689, 0.4341], ["C", "2i", 0.2579, 0.7845, 0.8615], ["C", "2i", 0.3237, 0.809, 0.9397], ["C", "2i", 0.3932, 0.8351, 0.2581], ["C", "2i", 0.3984, 0.6712, 0.4428], ["C", "2i", 0.4429, 0.345, 0.6368], ["C", "2i", 0.4455, 0.2609, 0.7295], ["H", "2i", 0.0687, 0.4065, 0.4427], ["H", "2i", 0.0609, 0.0661, 0.8431], ["H", "2i", 0.1163, 0.3354, 0.141], ["H", "2i", 0.2292, 0.5423, 0.2817], ["H", "2i", 0.2956, 0.9316, 0.9941], ["H", "2i", 0.3388, 0.7069, 0.8651], ["H", "2i", 0.3068, 0.4196, 0.6276], ["H", "2i", 0.4476, 0.7504, 1.0044], ["H", "2i", 0.4124, 0.8992, 0.1866], ["H", "2i", 0.4195, 0.6083, 0.5155], ["Cl", "2i", 0.2282, 0.2761, 0.8302], ["Cl", "2i", 0.283, 0.5405, 0.0888]], "relaxed_in": "r²SCAN+rVV10", "starting_structure": "a measured one from the Crystallography Open Database"}, "values": {"band_gap_eV": 2.67, "gap_type": "indirect", "valence_top_at": "Γ", "conduction_bottom_at": "zone-boundary point k = (0.5, 0.5, 0)", "least_direct_gap_eV": 2.76, "least_direct_gap_at": "zone-boundary point k = (0, 0.5, 0)", "band_gap_with_spin_orbit_eV": 2.67}, "ground_state": {"method": "r²SCAN+rVV10", "program": "dft", "energy_above_hull_meV_per_atom": 167, "band_gap_eV": 2.2, "magnetic_order": "none"}, "notes_on_the_results": {"notes": ["Spin–orbit coupling doesn't change the gap in r²SCAN on this structure, and so is taken not to change HSE06's."]}, "run_times": {"this_property": ["HSE06 single point with band energies (72 atoms, 12 k-points, bands at 5 k-points): 45 s on 32 vCPUs (Intel Xeon).", "r²SCAN single point, 2 runs (72 atoms): 10 s (20 k-points) and 23 s (60 k-points) on 16 vCPUs (Intel Xeon).", "r²SCAN single point with band energies, 2 runs (72 atoms, 20 k-points): 30 s (bands at 59 k-points) and 49 s (bands at 80 k-points) on 16 vCPUs (Intel Xeon).", "r²SCAN+SOC single point with band energies (72 atoms, 20 k-points, with a search for the band edges over many further k-points): 52 s on 16 vCPUs (Intel Xeon).", "Together these used 68 vCPU-minutes.", "Of these, the runs added for a study of the band edges with spin–orbit coupling (methods run: r²SCAN, r²SCAN+SOC) used 44 vCPU-minutes.", "A calculation may also rest on runs that weren't added for it."]}}